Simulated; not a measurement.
{"formula": "Sr2Zn2O2TeSe", "space_group": "P3m1", "property": "dielectric response", "method": {"name": "r²SCAN perturbation theory, at 0 K", "program": "dft", "known_error": "In our tests against measurements, in r²SCAN, electronic permittivities of main-group and closed-shell compounds were typically 4% too high (65 crystals), and static ones under 20 were 4% off (85, mostly measured at room temperature)."}, "notes": ["In our tests on crystals that have gaps under 1.5 eV and no Pb or Bi, the electronic permittivity was up to 40% off.", "The indices and the reflectance, at normal incidence, hold well below the gap and above the vibrations, and the polarisability is by Clausius and Mossotti's relation. A single permittivity is a mean over directions, and the single index and the reflectance follow from the mean electronic permittivity. The principal indices are listed lowest first, and the birefringence is their spread.", "Tensors have x along a and y in the plane of a and b, and a Born tensor is that of the atom at its site's listed position, with a row for each direction of the field. An element's sites are numbered in the structure's order.", "The listed frequencies are harmonic, at Γ and transverse, with each degenerate set given once. Stability away from Γ wasn't calculated.", "The static permittivity is for a cell that keeps its shape, so it leaves out any part from a piezoelectric strain.", "The values leave out spin–orbit coupling.", "The remaining notes are on the crystal's structure and ground state.", "The gap of an oxide of Zn, Cd, In or tetravalent Sn in r²SCAN is often half the real one.", "With spin–orbit coupling a gap in r²SCAN is usually too narrow, so it needn't be nearer the real one than the gap without."], "caution": "Some of these results are doubtful; see the notes after them.", "values": {"static_permittivity": 10.8, "electronic_permittivity": 5.16, "ionic_permittivity": 5.63, "refractive_index": 2.27, "principal_refractive_indices": [2.082, 2.359, 2.359], "birefringence": 0.277, "reflectance_below_the_gap": 0.151, "electronic_polarisability_Å3_per_formula_unit": 24.4, "static_permittivity_tensor": [[11.4, 0, 0], [0, 11.4, 0], [0, 0, 9.64]], "electronic_permittivity_tensor": [[5.57, 0, 0], [0, 5.57, 0], [0, 0, 4.33]], "born_charges_e": [{"site": "Sr1", "mean": 2.53, "tensor": [[2.44, 0, 0], [0, 2.44, 0], [0, 0, 2.71]]}, {"site": "Sr2", "mean": 2.51, "tensor": [[2.43, 0, 0], [0, 2.43, 0], [0, 0, 2.68]]}, {"site": "Zn1", "mean": 2.07, "tensor": [[2.26, 0, 0], [0, 2.26, 0], [0, 0, 1.69]]}, {"site": "Zn2", "mean": 1.93, "tensor": [[2.11, 0, 0], [0, 2.11, 0], [0, 0, 1.56]]}, {"site": "O1", "mean": -2.42, "tensor": [[-2.23, 0, 0], [0, -2.23, 0], [0, 0, -2.8]]}, {"site": "O2", "mean": -2.44, "tensor": [[-2.23, 0, 0], [0, -2.23, 0], [0, 0, -2.85]]}, {"site": "Te", "mean": -1.99, "tensor": [[-2.28, 0, 0], [0, -2.28, 0], [0, 0, -1.42]]}, {"site": "Se", "mean": -2.19, "tensor": [[-2.49, 0, 0], [0, -2.49, 0], [0, 0, -1.58]]}], "infrared_active_frequencies_cm-1": [48, 73, 87, 89, 120, 129, 154, 162, 190, 198, 309, 311, 529, 593], "permittivity_that_each_adds": [0.01, 0.03, 0.04, 0.29, 0.77, 0.58, 1.38, 0.73, 0.02, 0.0, 1.35, 0.07, 0.35, 0.0], "other_optical_frequencies_cm-1": [], "highest_polar_longitudinal_frequency_cm-1": 594}, "structure": {"cell": {"a": 4.108, "c": 12.067}, "sites": [["Sr", "1a", 0, 0, 0], ["Sr", "1b", "1/3", "2/3", 0.4803], ["Zn", "1c", "2/3", "1/3", 0.2718], ["Zn", "1c", "2/3", "1/3", 0.7916], ["O", "1c", "2/3", "1/3", 0.4283], ["O", "1c", "2/3", "1/3", 0.9483], ["Te", "1a", 0, 0, 0.6977], ["Se", "1b", "1/3", "2/3", 0.198]], "relaxed_in": "r²SCAN", "starting_structure": "a calculated one from the Open Quantum Materials Database"}, "ground_state": {"method": "r²SCAN", "program": "dft", "energy_above_hull_meV_per_atom": 13, "magnetic_order": "none"}, "notes_on_the_results": {"notes": ["The k-mesh may be coarse for the vibrations. It wasn't refined further, since a small error in their forces would change the static permittivity by under 4%.", "The least direct gap is only 1.49 eV in r²SCAN, whose gaps are usually too narrow, so the electronic permittivity and the figures that grow with it may be too large. In our tests r²SCAN's ε∞ was 7% above measurement in GaAs, but 29% in Cu₂O, whose band edge has d states.", "Of the 5.63 that the ions add to the mean permittivity, 1.38 comes from the vibration at 154 cm⁻¹ (kinetic energy 53% Zn and 47% Se), 1.35 from that at 309 cm⁻¹ (89% O and 11% Sr) and 0.77 from that at 120 cm⁻¹ (64% Sr and 31% Te). The lowest vibration that adds 0.1 or more is at 89 cm⁻¹ (55% Sr, 18% Zn and 17% Se), and adds 0.29. The polar vibrations' mean frequency, weighted by what each adds and taken over inverse squares, is 156 cm⁻¹. That leaves out those under 89 cm⁻¹, which together add only 0.08.", "The lowest optical vibration's kinetic energy is 31% Zn, 24% Te, 23% Sr and 17% Se, and the highest one's 87% O and 12% Zn."]}, "run_times": {"this_property": ["r²SCAN DFPT Γ-point phonons, permittivity and Born charges with their ground state (8 atoms, 144 k-points, further k-points of its own for the field's response): 34 s on 16 vCPUs (AMD EPYC)."]}}